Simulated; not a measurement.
{"formula": "HfZrPd2", "space_group": "Amm2", "property": "plasma frequency and Fermi velocity", "method": {"name": "r²SCAN", "program": "The DFT code and BoltzTraP2 26.3.1", "known_error": "In our tests on 28 metals, its plasma frequencies missed the measured ones by 13% in the median and were mostly too high, most of all in the magnets Fe and FeSn, at 1.7 and 2.6 times the measured."}, "notes": ["BoltzTraP2 interpolated the bands from 1197 irreducible k-points. The sums over the Fermi surface are at 300 K, without spin–orbit coupling. The plasma frequency is Drude's, unscreened. All electrons are taken to have one mean free path λ, which isn't calculated. Correlations that make electrons heavier are left out."], "values": {"plasma_frequency_eV": 3.51, "rms_fermi_velocity_1e5_m_per_s": 4.19, "resistivity_times_mean_free_path_1e-16_ohm_m2": 17.8, "lowest_plasma_frequency_eV": 3.32, "highest_plasma_frequency_eV": 3.78, "resistivity_times_mean_free_path_along_best_axis_1e-16_ohm_m2": 15.2, "resistivity_times_mean_free_path_along_worst_axis_1e-16_ohm_m2": 20.5}, "structure": {"cell": {"a": 4.345, "b": 3.331, "c": 10.359}, "sites": [["Hf", "2a", 0, 0, 0], ["Zr", "2b", 0.5, 0, 0.2827], ["Pd", "2a", 0, 0, 0.73], ["Pd", "2b", 0.5, 0, 0.5516]], "relaxed_in": "r²SCAN", "starting_structure": "a calculated one from the Open Quantum Materials Database"}, "ground_state": {"method": "r²SCAN", "program": "dft", "energy_above_hull_meV_per_atom": 0, "magnetic_order": "none"}, "notes_on_the_results": {"notes": ["The plasma frequency is 3.78 eV along b, 3.41 along c and 3.32 along a, with a root mean square of 3.51. On their own k-mesh, these sums have 0.50 states per eV and atom at the Fermi level.", "The resistivity times λ is 15.2 × 10⁻¹⁶ Ω m² along b, 18.5 along c and 20.5 along a, with a harmonic mean of 17.8."]}, "run_times": {"this_property": ["r²SCAN single point with band energies, 4 runs (4 atoms, 576 k-points): from 21 s (bands at 192 k-points) to 33 s (bands at 478 k-points) on 4 vCPUs (AMD EPYC), summing to 1.9 min.", "r²SCAN single point with band energies (4 atoms, 576 k-points, bands at 1,197 k-points): 14 s on 16 vCPUs (AMD EPYC).", "BoltzTraP2, band interpolation and Boltzmann transport, 3 runs (4 atoms, 4 bands): from 4 s (192 irreducible k-points) to 11 s (1,197 irreducible k-points) on 4 vCPUs (AMD EPYC), summing to 22 s.", "Together these used 13 vCPU-minutes."]}}